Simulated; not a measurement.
{"formula": "La3LuSe6", "space_group": "Pnnm", "property": "relaxed structure and ground state", "method": {"name": "optB86b-vdW", "program": "VASP 6.6.1", "in_general": "The crystal is relaxed with density functional theory in VASP, a plane-wave PAW code, using optB86b-vdW, a nonlocal van der Waals functional, with spin. DFT starts from a learned potential's guess (PET-MAD or PET-OMat) where that lies near the starting structure, and from the starting structure too where the guess goes far. A few collinear magnetic orders are tried wherever a moment survives, and the relaxation keeps the starting symmetry unless such an order lowers it. All this is at 0 K, for perfectly ordered crystals, without zero-point energy, spin–orbit coupling or a Hubbard U. VASP gives the energies, forces and stresses, and our own optimiser moves the atoms and the cell, with the stress corrected for the finite cutoff."}, "values": {"volume_Å3_per_atom": 26.88, "density_g_per_cm3": 6.58, "formation_energy_eV_per_atom": -2.044, "band_gap_eV": 0.38, "least_direct_gap_eV": 0.38, "magnetic_order": "none"}, "structure": {"cell": {"a": 14.652, "b": 17.632, "c": 4.161}, "sites": [["La", "4g", 0.2485, 0.0997, 0], ["La", "4g", 0.3205, 0.8487, 0], ["La", "4g", 0.4499, 0.2822, 0], ["Lu", "2a", 0, 0, 0], ["Lu", "2c", 0, 0.5, 0], ["Se", "4g", 0.103, 0.2449, 0], ["Se", "4g", 0.1266, 0.8906, 0], ["Se", "4g", 0.1865, 0.71, 0], ["Se", "4g", 0.1877, 0.4767, 0], ["Se", "4g", 0.4089, 0.5781, 0], ["Se", "4g", 0.4754, 0.1052, 0]], "relaxed_in": "optB86b-vdW", "starting_structure": "a measured one from the Crystallography Open Database", "before_relaxation": {"space_group": "Pnnm", "cell": {"a": 14.62, "b": 17.574, "c": 4.154}, "sites": [["La", "4g", 0.2483, 0.0998, 0], ["La", "4g", 0.3191, 0.8488, 0], ["La", "4g", 0.4509, 0.2814, 0], ["Lu", "2a", 0, 0, 0], ["Lu", "2c", 0, 0.5, 0], ["Se", "4g", 0.105, 0.2457, 0], ["Se", "4g", 0.1255, 0.8902, 0], ["Se", "4g", 0.1866, 0.7102, 0], ["Se", "4g", 0.1875, 0.4764, 0], ["Se", "4g", 0.4091, 0.5785, 0], ["Se", "4g", 0.4767, 0.1051, 0]]}}, "measured": ["Measured at 193 K: a = 14.620 Å, b = 17.574 Å and c = 4.154 Å (Jin et al., Inorganic Chemistry, 2007; COD 4338937). The relaxed volume is 0.7% larger. In the measured cell, the relaxed fractional coordinates put every atom within 0.04 Å of its measured place."], "notes_on_the_results": {"notes": ["Relaxed La₃LuSe₆: space group Pnnm, 40 atoms in the primitive cell, 26.88 Å³ per atom, 6.58 g/cm³", "Neighbours: La1 has 8 Se at 3.00 to 3.33 Å [1 more Se at 4.10 Å]. La2 has 7 Se at 2.94 to 3.14 Å. La3 has 8 Se at 3.04 to 3.22 Å. Lu1 and Lu2 have 6 Se at 2.68 to 2.83 Å [LuSe₆ octahedron, angles 85 to 95°]. Se1 and Se3 have 5 La at 2.99 to 3.33 Å. Se2 has 1 Lu at 2.68 Å and 3 La (1 at 2.94 and 2 at 3.04 Å). Se4 has 1 Lu at 2.78 Å and 4 La (2 at 3.07 and 2 at 3.15 Å). Se5 and Se6 have 2 Lu at 2.81 to 2.83 Å and 3 La at 3.10 to 3.33 Å.", "Formation energy: −2.044 eV per atom, from double hcp La (space group P6_3/mmc), hcp Lu (space group P6_3/mmc) and trigonal Se (space group P3_121).", "Magnetism: no moments survive from a start with parallel spins.", "Band gap (optB86b-vdW): 0.38 eV, direct, at Γ."]}, "run_times": {"this_calculation": ["The learned potential PET-MAD, first guess at the structure, which DFT may not use (40 atoms): 10 s on 4 vCPUs (AMD EPYC).", "VASP, optB86b-vdW single point, 3 runs (40 atoms): from 5.8 min (6 k-points, spin-polarised, light settings) to 20 min (24 k-points) on 32 vCPUs, summing to 44 min.", "The learned potential PET-OMat, finite-difference Hessian to precondition DFT's relaxation (40 atoms): 11 s on 4 vCPUs (AMD EPYC).", "VASP, optB86b-vdW relaxation (40 atoms, 8 k-points, 5 steps): 28 min on 32 vCPUs (Intel Xeon).", "VASP, optB86b-vdW single point with band energies (40 atoms, 24 k-points, bands at 73 k-points): 1.9 h on 32 vCPUs (Intel Xeon).", "Together these used 99 vCPU-hours."]}}